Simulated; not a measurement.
{"formula": "BaGa2SiS6", "space_group": "P1", "property": "Seebeck coefficient against doping and temperature", "of": {"carriers": "electrons"}, "method": {"name": "Boltzmann equation at a constant relaxation time, on HSE06's bands with spin–orbit coupling, as our own script fitted them to its levels and r²SCAN's", "program": "The DFT code and BoltzTraP2 26.3.1", "known_error": "In our only tests with gaps over 1 eV in r²SCAN, on three oxides and TiCoSb, whose gaps reach 2.2 eV, it fell short of all 14 measured coefficients, typically by a third."}, "notes": ["BoltzTraP2 interpolated the bands from 540 k-points that symmetry leaves distinct, and misses further points near the edges by about 1 meV.", "Each mass is that of one parabolic band with as many electrons and the same conductivity or Seebeck coefficient.", "The values without an axis are for grains of all orientations side by side. In so low a symmetry the axes are the conductivity's principal ones, which are found anew at each doping and temperature.", "While one sign of carrier conducts, the coefficient depends on how the relaxation time changes with energy, and not on its length. The second set of values has scattering in proportion to the density of states, which in doped crystals missed measurements by more, nearly always falling short, and sometimes had the wrong sign.", "Doping only moves the Fermi level in the static crystal's bands, which is crude at 10²¹ per cm³. Phonon drag and polarons are left out, and whether the crystal can be so doped or so heated isn't calculated.", "The remaining notes are on the crystal's structure and ground state.", "The gap in r²SCAN is typically 20 to 30% too narrow, by our tests."], "structure": {"cell": {"a": 6.167, "b": 6.251, "c": 6.412, "alpha": 99.25, "beta": 104.03, "gamma": 98.06}, "sites": [["Ba", "1a", 0, 0, 0], ["Ga", "1a", 0.5269, 0.3882, 0.8246], ["Ga", "1a", 0.7881, 0.527, 0.418], ["Si", "1a", 0.3709, 0.8157, 0.5566], ["S", "1a", 0.1132, 0.5954, 0.2998], ["S", "1a", 0.2443, 0.1177, 0.5805], ["S", "1a", 0.4237, 0.7284, 0.8695], ["S", "1a", 0.5669, 0.2587, 0.1388], ["S", "1a", 0.6794, 0.8636, 0.4655], ["S", "1a", 0.8668, 0.4395, 0.7527]], "relaxed_in": "r²SCAN", "starting_structure": "a calculated one from the Materials Project"}, "values": {"net_doping_per_cm3": [1e+18, 1e+19, 1e+20, 1e+21], "seebeck_coefficient_microvolt_per_K": {"300 K": [-406, -216, -76, -41], "600 K": [-509, -314, -150, -74], "900 K": [-588, -392, -215, -100]}, "seebeck_coefficient_with_scattering_by_density_of_states_microvolt_per_K": {"300 K": [-353, -167, -40, -7], "600 K": [-441, -247, -78, -6], "900 K": [-497, -300, -118, -10]}, "seebeck_coefficient_by_axis_microvolt_per_K": {"best conducting": {"300 K": [-408, -218, -77, -39], "600 K": [-509, -314, -146, -68], "900 K": [-581, -385, -206, -91]}, "second": {"300 K": [-404, -214, -76, -49], "600 K": [-510, -316, -154, -85], "900 K": [-596, -400, -226, -114]}, "third": {"300 K": [-403, -212, -70, -38], "600 K": [-507, -313, -154, -74], "900 K": [-597, -401, -228, -106]}}, "conductivity_over_relaxation_time_1e18_per_ohm_m_s": {"300 K": [0.059, 0.59, 5.3, 40], "600 K": [0.055, 0.54, 5.1, 38], "900 K": [0.05, 0.49, 4.7, 35]}, "conductivity_over_relaxation_time_by_axis_1e18_per_ohm_m_s": {"best conducting": {"300 K": [0.1, 1.0, 9.3, 62], "600 K": [0.094, 0.93, 8.8, 59], "900 K": [0.084, 0.83, 7.8, 54]}, "second": {"300 K": [0.042, 0.41, 3.7, 32], "600 K": [0.038, 0.38, 3.6, 30], "900 K": [0.035, 0.35, 3.4, 29]}, "third": {"300 K": [0.036, 0.35, 3.0, 26], "600 K": [0.032, 0.32, 2.9, 25], "900 K": [0.03, 0.29, 2.8, 23]}}, "fermi_level_above_the_conduction_band_bottom_eV": {"300 K": [-0.06, 0.01, 0.14, 0.41], "600 K": [-0.17, -0.05, 0.12, 0.4], "900 K": [-0.32, -0.14, 0.07, 0.37]}, "conductivity_mass_in_electron_masses": {"300 K": [0.47, 0.48, 0.53, 0.7], "600 K": [0.51, 0.52, 0.56, 0.74], "900 K": [0.57, 0.57, 0.61, 0.8]}, "seebeck_mass_in_electron_masses": {"300 K": [0.51, 0.51, 0.56, 1.4], "600 K": [0.56, 0.57, 0.66, 1.3], "900 K": [0.69, 0.7, 0.79, 1.2]}, "highest_power_factor_over_relaxation_time_1e10_W_per_m_K2_s": {"300 K": 7.0, "600 K": 21, "900 K": 36}, "doping_at_that_power_factor_per_cm3": {"300 K": 8e+20, "600 K": 8e+20, "900 K": 8e+20}, "seebeck_coefficient_at_that_power_factor_microvolt_per_K": {"300 K": -45, "600 K": -82, "900 K": -113}, "with_a_coefficient_of_at_least_100_microvolt_per_K": {"highest_power_factor_over_relaxation_time_1e10_W_per_m_K2_s": {"300 K": 3.2, "600 K": 18}, "doping_at_that_power_factor_per_cm3": {"300 K": 3e+19, "600 K": 4e+20}, "seebeck_coefficient_at_that_power_factor_microvolt_per_K": {"300 K": -129, "600 K": -100}}, "gap_of_these_bands_eV": 3.84}, "ground_state": {"method": "r²SCAN", "program": "dft", "energy_above_hull_meV_per_atom": 0, "magnetic_order": "none"}, "notes_on_the_results": {"notes": ["The bands are r²SCAN's, corrected by a fit to HSE06's own levels at 58 k-points. Near the edges the fit misses a point that is left out of it by about 5 meV, on average.", "The bands have a gap of 3.84 eV, against a gap of 3.25 eV in r²SCAN with spin–orbit coupling.", "Within 0.3 eV of their bottom, the conduction bands have minima at the zone-boundary point k = (0, 0.5, −0.5) (one valley), at the zone-boundary point k = (0.5, −0.5, 0) (one valley, 0.26 eV higher) and at the zone-boundary point k = (0.5, 0, −0.5) (one valley, 0.28 eV higher). Here k is in the reciprocal axes of the conventional cell. Valleys with a barrier of under 15 meV between them count as one.", "The highest power factor is sought among the dopings of 10¹⁷ to 10²¹ per cm³ that give the coefficient the carriers' own sign, and leave the Fermi level within 0.5 eV of the gap. At 300 and 600 K its coefficient is under 100 μV/K in size, so the carriers' own conduction of heat would leave a poor thermoelectric."]}, "run_times": {"this_property": ["r²SCAN+SOC single point with band energies, 7 runs (10 atoms, 48 k-points): from 12 s (bands at 10 k-points) to 62 s (bands at 169 k-points) on 16 vCPUs (AMD EPYC), summing to 4.1 min.", "Gaussian-process model of a hybrid's correction to the bands, 3 runs: 4 to 7 s each on 4 vCPUs (AMD EPYC), summing to 17 s.", "HSE06+SOC single point with band energies, 2 runs (10 atoms, 18 k-points, light settings): 2.0 min (bands at 20 k-points) and 2.7 min (bands at 28 k-points) on 16 vCPUs (AMD EPYC).", "BoltzTraP2, band interpolation and Boltzmann transport (10 atoms, 20 bands, 540 irreducible k-points): 11 s on 4 vCPUs (AMD EPYC).", "BoltzTraP2, band interpolation and search for valleys (10 atoms, 20 bands, 540 irreducible k-points): 6 s on 4 vCPUs (AMD EPYC).", "Together these used 2.4 vCPU-hours."]}}